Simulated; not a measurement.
{"formula": "Co(AsF3)2(AsF6)2", "space_group": "P2_1/c", "property": "band gap and magnetic moments under pressure", "method": {"name": "r²SCAN+U+rVV10 (U = 2.3 eV on Co), from cells of slightly less and more volume with the shape and atoms relaxed, at 0 K", "program": "dft", "known_error": "In our tests of r²SCAN on nine mostly stiff crystals without moments, the gap's dE/d ln V was on average 1.0 eV from the measured one and its dE/dP 7 meV per GPa, though a soft crystal's error per GPa can be many times that, and those tests say nothing of a magnet's slopes."}, "notes": ["Its molecules, chains or layers are only weakly bound to one another, so the modulus, and any slope per GPa, is rough.", "The remaining notes are on the crystal's structure and ground state.", "In our tests on five chlorides and bromides, the gap in r²SCAN with a U was up to 1.5 eV too narrow. We have tested no fluoride, whose gap may be several eV too narrow.", "r²SCAN+U+rVV10 can choose the wrong magnetic order, or give one to a crystal that really has none."], "caution": "Some of these results are doubtful; see the notes after them.", "values": {"gap_slope_with_pressure_meV_per_GPa": -21.5, "gap_slope_with_log_volume_eV": 0.43, "least_direct_gap_slope_with_log_volume_eV": 0.43, "log_moment_slope_with_log_volume": 0.0, "hydrostatic_bulk_modulus_GPa": 19.9}, "structure": {"cell": {"a": 7.111, "b": 12.17, "c": 9.783, "beta": 133.21}, "sites": [["Co", "2a", 0, 0, 0], ["As", "2b", 0.5, 0, 0], ["As", "2d", 0.5, 0, 0.5], ["As", "4e", 0.0831, 0.2083, 0.5542], ["F", "4e", 0.0239, 0.1581, 0.9465], ["F", "4e", 0.0552, 0.7499, 0.3641], ["F", "4e", 0.2039, 0.0392, 0.2714], ["F", "4e", 0.2143, 0.0447, 0.7843], ["F", "4e", 0.3283, 0.5437, 0.5632], ["F", "4e", 0.3283, 0.5432, 0.0553], ["F", "4e", 0.3889, 0.2464, 0.7536], ["F", "4e", 0.4549, 0.6265, 0.4059], ["F", "4e", 0.4805, 0.6288, 0.92]], "relaxed_in": "r²SCAN+U+rVV10 (U = 2.3 eV on Co)", "starting_structure": "a calculated one from the Materials Project"}, "ground_state": {"method": "r²SCAN+U+rVV10", "program": "dft", "energy_above_hull_meV_per_atom": 0, "band_gap_eV": 4.13, "magnetic_order": "ferromagnetic", "kind_of_order_is_decided_in_this_method": false}, "notes_on_the_results": {"notes": ["With 2% less and more volume (steps of 0.02 in ln V), and the shape and atoms relaxed, in the same magnetic order, the pressure changes by +0.43 and −0.37 GPa, which is a bulk modulus of 19.9 GPa. Each 1% of volume changes a by 0.24%, b by 0.52% and c by 0.32%, and the angles too.", "The r²SCAN+U+rVV10 gap changes by −9 meV when squeezed and by +8 meV when stretched, so dE/d ln V is 0.43 eV and dE/dP is −21.5 meV per GPa.", "The gap stays direct, so the least direct gap has nearly the same slope.", "The integral of the spin density's size, which is 0.13 μB per atom, changes by +0.01% when squeezed and by −0.01% when stretched, so d ln m/d ln V is 0.00. The net moment doesn't change.", "A slope of under 1 eV in the volume is within the method's error, so even its sign is unsure.", "The remaining notes are on the crystal's structure and ground state.", "The magnetic order is undecided, since the lowest states are too close to rank with confidence. The spins lie 7.1 Å or more apart and hardly couple, so they would be paramagnetic at all but the lowest temperatures."]}, "run_times": {"this_property": ["r²SCAN+U+rVV10 relaxation in a fixed cell, 9 runs (46 atoms, 72 k-points, spin-polarised): from 84 s (1 step) to 3.9 min (6 steps) on 16 vCPUs (AMD EPYC), summing to 22 min.", "r²SCAN+U+rVV10 single point with band energies, 3 runs (46 atoms, 72 k-points, bands at 39 k-points, spin-polarised): 75 s to 1.8 min each on 16 vCPUs (AMD EPYC), summing to 4.3 min.", "Together these used 7.0 vCPU-hours."]}}